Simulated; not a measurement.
{"formula": "Y2Rh3Ga5", "space_group": "Ibam", "property": "optical response and colour of a metal", "method": {"name": "r²SCAN", "program": "dft", "known_error": "In our tests on 21 metals, its reflectance near 633 nm missed the measured one by 4 percentage points in the median, but by 19 to 28 in copper, TiN and AuAl₂, and in an earlier test by 38 in VN."}, "notes": ["The spectrum is that of independent particles, without local fields or spin–orbit coupling. The free electrons' damping isn't calculated, but taken as 0.1 eV. The transitions between bands are smeared by 0.1 eV, and their lifetimes, which would smooth peaks and dips, are left out.", "A reflectance is a flat surface's at normal incidence, and the colour is that of its mirror reflection in daylight. They and ε are means over polarisations. The film is free-standing and has that mean ε, and the sunlight is AM1.5G. The sphere is far smaller than the wavelength, and a value for a range is a mean over photon energy.", "The lowest plasmon is taken as the first energy at which ε₁ rises through zero with an ε₂ under 2, or under 5 if that zero is sharp. The strongest peak of energy loss can lie far higher. Over 8 eV ε₁ often grazes zero, so the plasmon can be many eV wide, and another zero could have counted. Its energy hasn't been tested against measurement."], "structure": {"cell": {"a": 9.813, "b": 12.727, "c": 5.647}, "sites": [["Y", "8j", 0.227, 0.3601, 0], ["Rh", "4a", 0, 0, 0.25], ["Rh", "8j", 0.0879, 0.6491, 0], ["Ga", "4b", 0.5, 0, 0.25], ["Ga", "8g", 0, 0.2037, 0.25], ["Ga", "8j", 0.1758, 0.0887, 0]], "relaxed_in": "r²SCAN", "starting_structure": "a calculated one from the Open Quantum Materials Database"}, "values": {"unscreened_plasma_energy_of_free_electrons_eV": 2.52, "least_unscreened_plasma_energy_over_polarisations_eV": 2.3, "polarisation_of_plasmon_and_onset": "along c", "lowest_plasmon_eV": 14.74, "interband_onset_eV": null, "reflectance_percent": {"450 nm": 41, "550 nm": 48, "633 nm": 52, "650 nm": 53}, "permittivity_at_633_nm": {"ε1": -0.09, "ε2": 18}, "interband_ε2": {"0.5 eV": 60, "0.75 eV": 39, "1 eV": 31, "1.25 eV": 26, "1.5 eV": 21, "2 eV": 17, "3 eV": 12, "5 eV": 8.7}, "plasmonic_quality_−ε1/ε2_at_633_nm": 0.01, "colour_CIELAB": {"L*": 75, "a*": 1, "b*": 7, "C*": 7}, "sunlight_absorbed_by_an_opaque_piece_percent": 47, "daylight_through_a_10_nm_film_percent": 30, "width_of_hyperbolic_range_eV": 0.0, "absorption_of_a_small_sphere_in_water_um2_per_um3": {"400 to 700 nm": 17, "700 to 1350 nm": 5.6}, "mean_interband_ε2_from_800_to_2500_nm": 33}, "ground_state": {"method": "r²SCAN", "program": "dft", "energy_above_hull_meV_per_atom": 0, "magnetic_order": "none"}, "notes_on_the_results": {"notes": ["The free electrons' plasma energy is 2.52 eV (2.6 along a, 2.3 along b and 2.6 along c). The plasmon is given for light polarised along c, where the crystal conducts best. That polarisation's ε₁ first rises through zero at 0.48 eV, but with an ε₂ of 47 that is too damped to count as a plasmon. The lowest zero that is sharp, or has little loss, is the plasmon at 14.74 eV.", "For light polarised along c, the ε₂ of the transitions between bands is already over 1 at 0.3 eV, the lowest energy that is looked at, so no onset is given. A clear window, in which it stays under 1 just above the plasmon, is looked for only where the plasmon lies under 5 eV.", "At 633 nm, by axis, ε is −1.8 + 15i along a, −1.3 + 18i along b and 2.9 + 20i along c.", "The absorption of a small sphere of it in water has no strong, clear peak between 0.5 and 5 eV, but rises to 57 μm² per μm³ by 5 eV. The sphere's plasmon needs ε₁ near −3.5 and a small ε₂.", "From 0.42 eV to 2.13 eV, ε₁ is negative for one polarisation and positive for another, and that is the widest of several such stretches. But to count as hyperbolic it has to be larger in size than ε₂ in both, and no such range is 0.05 eV wide. Within that stretch it comes nearest at 0.84 eV, where ε is −18 + 40i along a, 11 + 39i along b and 7.8 + 32i along c."]}, "run_times": {"this_property": ["r²SCAN single point with independent-particle optics (20 atoms, 192 k-points, 96-point k-mesh for the optics, 293 bands, k·p interpolation between the k-points): 81 s on 16 vCPUs (AMD EPYC)."]}}